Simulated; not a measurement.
{"title": "H• breaking the last Ge–Ge back bond of (*Ge)GeI₃, on Ge(111), with one H on each top Ge atom", "sort": "a radical's attack on the last back bond", "process": "chemical etching, by neutral molecules or atoms in a vacuum, with no ions, light or solvent", "equation": "(*Ge)GeI₃ + H(g) → *Ge• + GeHI₃(g)", "notation": "A star marks an atom that is bound to the rest of the solid, a dot a dangling bond, and (g) one molecule or atom in the gas.", "surface": "Ge(111), with one H on each top Ge atom. In place of one H, a further Ge atom with I, I and I was bound to the surface.", "molecules": ["H, hydrogen atom"], "series": [{"series": "A radical breaks one of a surface atom's bonds (the surface: Ge(111), with one H on each top Ge atom; the site: 1; the bond: to *Ge (a back bond); the atom's end groups: I₃; the atom's bonds to the solid: 1; the atom that the radical attacks: the reacting one; the added atom: Ge)", "what_changes": "the etchant", "here": "H"}, {"series": "A radical breaks one of a surface atom's bonds (the etchant: H; the surface: Ge(111), with one H on each top Ge atom; the site: 1; the bond: to *Ge (a back bond); the atom's bonds to the solid: 1; the atom that the radical attacks: the reacting one; the added atom: Ge)", "what_changes": "the atom's end groups", "here": "I₃"}], "method": {"slab": "The slab was cut from the bulk crystal, with 3 bilayers and an H-capped back. The lowest bilayer and its H are held. For this record DFT relaxed all but the 27 held atoms of the slab's 75 (Ge₅₅H₁₇I₃), in a periodic cell of 12.00 by 12.00 Å at 120° (1.25 nm²) that is 27.5 Å high. The cell's sides and the held atoms' places were set beforehand, with our DFT code, another plane-wave PAW code.", "dft": "Plane-wave PAW DFT in VASP 6.6.1, with a cutoff of 500 eV, a 2×2 mesh of k-points shifted from Γ by 0.5 and 0.5 of a step, Gaussian smearing of 0.01 eV and a dipole correction. Each gas is one molecule in a box, at the same cutoff. The PAW datasets are VASP's Ge_GW, Ge_d, H_GW and I, whose projectors are applied in real space on slabs. Of an element's two, the one with the d shell as valence is for its atoms in the bonds that the search named, those that leave, those bound to N, O or F before the step, and a gas's. Structures were converged on r²SCAN+rVV10's own forces, to 0.045 eV/Å unless a doubt says otherwise, by our optimiser, in which a learned potential only chooses the next point. Each energy is then a single point from a fresh start, with its total moment held at a whole number. Where a closed shell on a slab had orbitals that polarise easily, or a narrow gap, a start with opposed moments was tried too, and a triplet if that won, if the gap was narrow or, in r²SCAN+rVV10, if one atom had filled and empty levels close together. A molecule with a small gap was tried at other total moments. Other methods began from r²SCAN+rVV10's moments, and on a slab kept an open shell's total. The lowest state is given, and that search can miss a lower one. The values in HSE06-D3(BJ), rev-vdW-DF2 and RPBE are such single points on r²SCAN+rVV10's structures, and not those methods' own minima or saddles. RPBE has no dispersion term, so can put a state that dispersion binds, as it does a large adsorbed molecule, far too high. Short launches in RPBE start each run, seed its spins, and print the charges of r²SCAN+rVV10's orbitals, which they then hold still. Their energies and forces, of which VASP can warn, aren't used. HSE06's exact exchange is on VASP's coarser grid (PRECFOCK = Fast), which by an estimate puts about 1% of such cases off by 0.02 to 0.05 eV, or over 10% of a small value.", "search": "Paths were searched with the potential PET-MAD (PET-MAD-S 1.6, learned from r²SCAN without spin), with D3(BJ) added. From 1 choice of reacting atoms it relaxed 80 poses with the bonds half made, tried to climb from 1 of them to saddles, and drove the bonds from 26 other starts, and found 0 paths. One of the lowest paths was then tried in DFT. Each saddle has a negative curvature in DFT, and was followed down on both sides. A lower path, or another reaction altogether, may exist. Any barrier between the gas and the path's start wasn't searched for in DFT. Beside those counts, a second search from 21 new starts, with another learned potential, offered DFT one further path. The path that is given came from it. Paths that begin after some other reaction were refused. The lowest product was also sought by a second search, from new starts. In a further try DFT led the etchant to the bond along 4 open lines, which PET-MAD had helped to choose. On a line, one of the etchant's atoms was held near points 0.2 Å apart while the rest relaxed roughly, and was then let go. Saddles were sought freely from the humps of any line that ended as asked. Of 4 starts, 1 gave the step's new bonds with no other change, and 3 took the etchant to another atom or bond. That gave no sound path that is over 0.1 eV lower.", "clusters": "A value “on a cluster” is the slab's in HSE06-D3(BJ), plus the named method's less HSE06-D3(BJ)'s on H12Ge6I3, which is cut from each structure around the reacting atoms, with H on its 10 cut bonds. A gas is its own cluster. Those runs are PySCF's, all-electron and scalar-relativistic (X2C), with density fitting and no counterpoise correction. The functionals are in x2c-TZVPPall with added diffuse functions, and the VV10 and rVV10 terms are evaluated on densities that were converged without them. Whatever the cluster leaves out, such as most of a molecule's binding by dispersion, stays the hybrid's. As a test of the cut, the change from r²SCAN+rVV10 to HSE06-D3(BJ) in the reaction energy differs by 0.25 eV between cluster and slab, or 42% of that value. In six steps of deposition, ωB97M-V's values on a cluster lay a mean 0.07 eV (6%) from its values on the whole slab in our DFT code, mostly binding more, and 0.19 eV (25%) for one adsorption.", "zero_point_terms": "They are harmonic, from the vibrations of 9 atoms at and around the reacting bonds, with all the others held. DFT's are from central differences of 0.03 Å, which soften the turning of an X–H, so that a free H₂'s or HF's reads up to about 200i cm⁻¹. "}, "known_errors": ["For five abstractions of H from silanes and germane by H or Br atoms in the gas, whose measured activation energies are 0.03 to 0.22 eV, r²SCAN+rVV10 and HSE06-D3(BJ) gave no barrier, and CCSD(T) on r²SCAN+rVV10's paths was 67% too low, so all missed our mark. The highest step of one atom's removal didn't predict the measured activation energies of eight whole etches of Si and SiO₂, and missed our mark. Three of those, all by halogens or their atoms, had a stage for which no path to a stable product was found, and the other five were off by 0.8 eV on average (about 80%). These checks, and any counts of repeated searches, are from calculations in our DFT code, another code. The quickest 26 of 28 steps that were searched afresh in both codes had the same sort of outcome, though in one a search found only a part of the path. Their r²SCAN+rVV10 barriers and other energies differed by a mean 0.018 eV (under 2%), and by at most 0.05 eV but for two reaction energies (0.13 and 0.28 eV), whose searches probably found different products. The other 2 weren't compared.", "In a random 44 steps with a whole barrier, a harder search from another seed moved that by a mean 0.04 eV (3%), and lowered no highest saddle by over 0.05 eV, but in two it found only a barrier 0.3 or 0.5 eV (5 or 48%) higher. Of eight with a partial or stray path, it lowered one by 1.05 eV (75% of those barriers' mean). Of 11 with no barrier, it gave a saddle in one. ", "Energies are electronic ones, extrapolated to no smearing, with no zero-point, thermal or entropy terms and no spin–orbit coupling. They hold for this slab and coverage, and the slab's size wasn't varied for this case.", "A radical's barrier depends on the side from which it comes, and even a harder search can miss the best side. "], "doubts": ["Semilocal DFT spreads an unpaired electron too widely, which usually lowers a radical's barriers, and can remove them.", "Some of these results are doubtful; see the notes after them."], "reacting_bonds": {"mechanism_searched": "The radical binds to the reacting Ge atom, and the bond parts. An attack on the bond's other atom is another step.", "site_and_mechanism": "directly", "bonds_to_form": ["Ge72–H76"], "bonds_to_break": ["Ge72–Ge46"]}, "outcome": "Two saddles were found on the path. One line along which DFT led the etchant ended with the step's bonds made and parted, but only after the etchant had bound to another atom and been led on from there.", "values": [{"quantity": "barrier, with further reactions", "definition": "The energy of saddle 2 less that of intermediate 1. It's the path's largest rise from a minimum to a later saddle. It isn't that of the equation as written, since other bonds have changed too (in intermediate 1, H64–I74 formed, and Ge72–I74 parted).", "eV": {"r²SCAN+rVV10": 0.67, "HSE06-D3(BJ)": 0.82, "rev-vdW-DF2": 0.44, "RPBE": 0.75, "ωB97M-V on a cluster": null}}, {"quantity": "saddle's energy from the gas", "definition": "The energy of saddle 1 less that of the reactants apart. It's negative where the saddle lies below the gas's level.", "eV": {"r²SCAN+rVV10": 0.06, "HSE06-D3(BJ)": 0.17, "rev-vdW-DF2": -0.03, "RPBE": 0.24, "ωB97M-V on a cluster": 0.33}}, {"quantity": "reverse barrier, with further reactions", "definition": "The energy of saddle 1 less that of intermediate 1. It's the largest such rise on the way back from the path's end. Each method takes its own largest such value, among the sound states that it calculated, so in RPBE and ωB97M-V on a cluster it's from the path's end to saddle 1. It isn't that of the equation as written, since other bonds have changed too (in intermediate 1, H64–I74 formed, and Ge72–I74 parted).", "eV": {"r²SCAN+rVV10": 1.15, "HSE06-D3(BJ)": 1.16, "rev-vdW-DF2": 1.2, "RPBE": 1.48, "ωB97M-V on a cluster": 1.39}}, {"quantity": "largest rise, with further reactions", "definition": "Each method's own largest rise from one state to a later one, between the reactants and the products, among the states that it calculated. In r²SCAN+rVV10 it's from intermediate 1 to saddle 2. It isn't that of the equation as written, since other bonds have changed too (in intermediate 1, H64–I74 formed, and Ge72–I74 parted).", "eV": {"r²SCAN+rVV10": 0.67, "HSE06-D3(BJ)": 0.88, "rev-vdW-DF2": 0.63, "RPBE": 0.75, "ωB97M-V on a cluster": null}}, {"quantity": "adsorption energy", "definition": "The energy of the path's start less that of the reactants apart. It's negative where the gas binds, before it reacts. Only places near the reacting sites were searched.", "eV": {"r²SCAN+rVV10": -0.09, "HSE06-D3(BJ)": -0.02, "rev-vdW-DF2": -0.09, "RPBE": 0.09, "ωB97M-V on a cluster": 0.05}}, {"quantity": "reaction energy", "definition": "The energy of the products apart less that of the reactants apart. It's negative where the step releases energy. The surface after was relaxed from this path's end, and may not be in its lowest form.", "eV": {"r²SCAN+rVV10": -0.59, "HSE06-D3(BJ)": -0.11, "rev-vdW-DF2": -0.6, "RPBE": -1.54, "ωB97M-V on a cluster": -0.37}}, {"quantity": "reaction energy before anything leaves", "definition": "The energy of the path's end less that of the reactants apart.", "eV": {"r²SCAN+rVV10": -1.03, "HSE06-D3(BJ)": -0.9, "rev-vdW-DF2": -1.12, "RPBE": -1.24, "ωB97M-V on a cluster": -1.06}}, {"quantity": "desorption energy of what leaves", "definition": "The energy of the products apart less that of the path's end. It includes the surface's relaxation afterwards, and no barrier to it was searched for.", "eV": {"r²SCAN+rVV10": 0.44, "HSE06-D3(BJ)": 0.79, "rev-vdW-DF2": 0.52, "RPBE": -0.3, "ωB97M-V on a cluster": 0.69}}], "notes": ["Where two minima follow each other on the path, the saddle between them wasn't located. They can differ in conformation or in bonding.", "A separate search over sites and conformers found no product of this equation alone that lies more than 0.05 eV below this path's.", "ωB97M-V on a cluster gave no energy for saddle 2. A closed shell or a doublet on the cluster can't stand for the slab's spin.", "HSE06-D3(BJ)'s values, and any that build on them, are less sure for intermediate 1 and saddle 2, where r²SCAN+rVV10's gap is under 0.3 eV, since exact exchange on so few k-points can open a false gap."], "states": {"about": "All of these are r²SCAN+rVV10's, unless a key names another method. An atom's number is its place in the cell, and a bonded neighbour is any atom within about 1.3 times the sum of the covalent radii, which at a saddle can be a mere contact. Energies count from the surface before the step, with any arriving gas far away. An imaginary wavenumber is from DFT's curvature along a direction that the optimiser's model gave, so its size is roughly a lower limit. Stiff vibrations are the harmonic ones above 1300 cm⁻¹, of the atoms around the reacting bonds alone. An atom's moment is that within its Voronoi cell. A slab's gap and edges are those of the whole thin slab at its k-points, surface states and underside included, so they aren't the material's own. Those points omit Γ, so they can overstate even the slab's gap, and serve only to compare states. Where a molecule has no bound empty level, its LUMO is a state of its box. The dipole is the whole cell's, and is positive where its positive end is on top. Bader's charges are left out where their basins were doubtful, and on a slab with covalent bonds between like atoms, where their signs can mislead. Hirshfeld's are on another scale, and are usually several times smaller. ", "in_order": [{"state": "the surface before the step", "is": "a minimum", "lengths_Å": {"Ge72–Ge46": 2.49}, "bonded_neighbours_Å": {"Ge46": "Ge39 2.45, Ge40 2.45, Ge37 2.45, Ge72 2.49", "Ge72": "Ge46 2.49, I74 2.55, I73 2.55, I75 2.55"}, "hirshfeld_charges_e": {"Ge46": 0.01, "Ge72": 0.16}, "gap_eV": {"r²SCAN+rVV10": 1.18, "HSE06-D3(BJ)": 1.57}, "band_edges_from_the_vacuum_eV": {"r²SCAN+rVV10": {"highest_filled": -5.19, "lowest_empty": -4.01}, "HSE06-D3(BJ)": {"highest_filled": -5.37, "lowest_empty": -3.8}}, "dipole_e_Å": -0.34}, {"state": "the arriving gas", "is": "an atom of H", "bonded_neighbours_Å": {"H76": "none"}, "hirshfeld_charges_e": {"H76": 0.0}, "moments_muB": {"molecule": 1.0, "H76": 1.0}}, {"state": "the path's start", "is": "a minimum", "energy_eV": -0.09, "lengths_Å": {"Ge72–H76": 3.16, "Ge72–Ge46": 2.49}, "bonded_neighbours_Å": {"Ge46": "Ge40 2.45, Ge39 2.45, Ge37 2.46, Ge72 2.49", "Ge72": "Ge46 2.49, I75 2.55, I73 2.55, I74 2.56", "H76": "none"}, "hirshfeld_charges_e": {"Ge46": 0.01, "Ge72": 0.16, "H76": -0.04}, "moments_muB": {"cell": 1.0, "H76": 0.9}, "gap_eV": {"r²SCAN+rVV10": 1.16, "HSE06-D3(BJ)": 1.56}, "dipole_e_Å": -0.39}, {"state": "saddle 1", "is": "a saddle", "energy_eV": 0.06, "lengths_Å": {"Ge72–H76": 2.15, "Ge72–Ge46": 2.53}, "angles_deg": {"Ge46–Ge72–H76": 180}, "imaginary_wavenumber_per_cm": 492, "bonded_neighbours_Å": {"Ge46": "Ge39 2.45, Ge40 2.46, Ge37 2.46, Ge72 2.53", "Ge72": "Ge46 2.53, I74 2.57, I75 2.57, I73 2.57", "H76": "none"}, "hirshfeld_charges_e": {"Ge46": 0.01, "Ge72": 0.16, "H76": -0.04}, "moments_muB": {"cell": 1.0, "H76": 0.67}, "gap_eV": {"r²SCAN+rVV10": 0.89, "HSE06-D3(BJ)": 1.27}, "dipole_e_Å": -0.31}, {"state": "intermediate 1", "is": "a minimum", "energy_eV": -1.09, "lengths_Å": {"Ge72–H76": 1.54, "Ge72–Ge46": 2.45}, "stiff_vibrations_per_cm": [2081], "bonded_neighbours_Å": {"Ge46": "Ge39 2.44, Ge72 2.45, Ge37 2.45, Ge40 2.45", "Ge72": "H76 1.54, Ge46 2.45, I75 2.53, I73 2.54", "H76": "Ge72 1.54"}, "hirshfeld_charges_e": {"Ge46": 0.0, "Ge72": 0.17, "H76": -0.06}, "moments_muB": {"cell": 1.0, "I74": 0.37, "Ge47": 0.21, "H64": 0.16}, "gap_eV": {"r²SCAN+rVV10": 0.26, "HSE06-D3(BJ)": 0.6}, "dipole_e_Å": -0.51, "other_bonds_since_the_reactants": "H64–I74 formed, and Ge72–I74 parted"}, {"state": "intermediate 2", "is": "a minimum", "energy_eV": -0.42, "lengths_Å": {"Ge72–H76": 1.53, "Ge72–Ge46": 2.74}}, {"state": "saddle 2", "is": "a saddle", "energy_eV": -0.42, "lengths_Å": {"Ge72–H76": 1.53, "Ge72–Ge46": 2.84}, "angles_deg": {"Ge46–Ge72–H76": 180}, "stiff_vibrations_per_cm": [2075], "bonded_neighbours_Å": {"Ge46": "Ge37 2.49, Ge39 2.49, Ge40 2.49, Ge72 2.84", "Ge72": "H76 1.53, I75 2.61, I73 2.61, I74 2.61, Ge46 2.84", "H76": "Ge72 1.53"}, "hirshfeld_charges_e": {"Ge46": 0.02, "Ge72": 0.17, "H76": -0.07}, "moments_muB": {"cell": 1.0}, "gap_eV": {"r²SCAN+rVV10": 0.0, "HSE06-D3(BJ)": 0.0}, "dipole_e_Å": -0.65}, {"state": "the path's end", "is": "a minimum", "energy_eV": -1.03, "lengths_Å": {"Ge72–H76": 1.52, "Ge72–Ge46": 4.5}, "stiff_vibrations_per_cm": [2134], "bonded_neighbours_Å": {"Ge46": "Ge39 2.44, Ge40 2.44, Ge37 2.45", "Ge72": "H76 1.52, I73 2.50, I75 2.51, I74 2.51", "H76": "Ge72 1.52"}, "hirshfeld_charges_e": {"Ge46": 0.0, "Ge72": 0.23, "H76": -0.03}, "moments_muB": {"cell": 1.0, "Ge46": 0.56}, "gap_eV": {"r²SCAN+rVV10": 0.53, "HSE06-D3(BJ)": 0.86}, "dipole_e_Å": 0.17}, {"state": "the surface after the step", "is": "a minimum", "bonded_neighbours_Å": {"Ge46": "Ge39 2.44, Ge40 2.44, Ge37 2.44"}, "hirshfeld_charges_e": {"Ge46": 0.01}, "moments_muB": {"cell": 1.0, "Ge46": 0.6}, "gap_eV": {"r²SCAN+rVV10": 0.57, "HSE06-D3(BJ)": 0.91}, "band_edges_from_the_vacuum_eV": {"r²SCAN+rVV10": {"highest_filled": -4.71, "lowest_empty": -4.14}, "HSE06-D3(BJ)": {"highest_filled": -4.88, "lowest_empty": -3.97}}, "dipole_e_Å": -0.03}, {"state": "the leaving gas", "is": "a molecule of GeHI₃", "lengths_Å": {"Ge72–H76": 1.52}, "stiff_vibrations_per_cm": [2134], "bonded_neighbours_Å": {"Ge72": "H76 1.52, I73 2.51, I75 2.51, I74 2.51", "H76": "Ge72 1.52"}, "hirshfeld_charges_e": {"Ge72": 0.23, "H76": -0.03}, "homo_lumo_gap_eV": {"r²SCAN+rVV10": 3.35, "HSE06-D3(BJ)": 4.07}}]}, "structures": {"about": "Positions in Å of the reacting groups and the atoms that hold them, with the vacuum along +z. The minima and saddles are r²SCAN+rVV10's. The slab is periodic in its plane, so two bonded atoms may be printed a cell apart.", "the path's start": "Ge37 1.99 8.11 14.11; Ge39 4.01 4.59 14.11; Ge40 6.03 8.10 14.11; Ge46 4.01 6.93 14.86; Ge72 4.01 6.92 17.34; I73 6.04 5.76 18.37; I74 4.02 9.25 18.38; I75 1.99 5.75 18.37; H76 4.00 7.11 20.50", "saddle 1": "Ge37 1.99 8.09 14.12; Ge39 4.01 4.60 14.11; Ge40 6.02 8.09 14.11; Ge46 4.01 6.92 14.90; Ge72 4.01 6.92 17.43; I73 6.11 5.71 18.28; I74 4.01 9.35 18.27; I75 1.90 5.71 18.27; H76 4.00 6.91 19.57", "saddle 2": "Ge37 2.04 8.07 14.19; Ge39 4.01 4.65 14.18; Ge40 5.98 8.07 14.19; Ge46 4.00 6.93 15.20; Ge72 4.00 6.93 18.04; I73 6.26 5.62 17.96; I74 4.01 9.54 17.96; I75 1.74 5.62 17.96; H76 3.99 6.93 19.57", "the path's end": "Ge37 2.01 8.08 14.10; Ge39 4.00 4.63 14.10; Ge40 5.99 8.08 14.10; Ge46 4.00 6.93 14.93; Ge72 4.02 6.91 19.44; I73 6.08 5.73 18.62; I74 4.02 9.27 18.59; I75 1.99 5.72 18.59; H76 4.01 6.92 20.96"}, "notes_on_the_results": {"doubts": ["Intermediate 2 lies 0.67 eV above intermediate 1. No path up to it was converged, so a higher saddle may lie there.", "By intermediate 1, H64–I74 formed, and Ge72–I74 parted too. The equation doesn't show that, and the energies include it.", "In intermediate 2 and saddle 2 the slab has no gap over its k-points, as where a carrier spreads through it, so its total moment is only the one that was imposed. "]}, "run_times": ["relaxations with the learned potential PET-MAD and D3(BJ) (75 atoms): 55 s on 8 vCPUs (AMD EPYC).", "search for the step's paths with the learned potential PET-MAD and D3(BJ) (76 atoms): 492 s on 16 vCPUs (Intel Xeon).", "starts for a second search with the learned potential PET-MAD and D3(BJ) (76 atoms): 104 s on 8 vCPUs (AMD EPYC).", "searches for saddles and their ends with a learned potential, and not DFT (76 atoms): 16 s on one shared H100.", "single points on a second search's paths with the learned potential PET-MAD and D3(BJ) (76 atoms): 60 s on 4 vCPUs (AMD EPYC).", "search for the lowest product with the learned potential PET-MAD and D3(BJ) (76 atoms): 68 s on 16 vCPUs (Intel Xeon).", "first guesses at the step's saddles with the learned potential PET-MAD and D3(BJ) (76 atoms): 64 s on 16 vCPUs (Intel Xeon).", "relaxations with a learned potential, and not DFT (71 atoms): 4 s on one shared H100.", "checks of the proposed structures with the learned potential PET-MAD and D3(BJ) (76 atoms): 53 s on 8 vCPUs (Intel Xeon).", "search for open lines to the bond with the learned potential PET-MAD and D3(BJ) (76 atoms): 232 s on 16 vCPUs (AMD EPYC).", "single points of a molecule or a capped cluster in HSE06-D3(BJ), ωB97M-V, r²SCAN+rVV10, in a triple-zeta basis, in PySCF, 5 runs (20 to 21 atoms): 326 to 1,116 s each on 16 vCPUs (AMD EPYC, Intel Xeon).", "single points of a molecule or a capped cluster in HSE06-D3(BJ), ωB97M-V, r²SCAN+rVV10, in a triple-zeta basis, in PySCF, 3 runs (1 to 16 atoms): 7 to 269 s each on 8 vCPUs (AMD EPYC, Intel Xeon)."]}